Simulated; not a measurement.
{"formula": "Ba3SnAs4", "space_group": "Pnma", "property": "effective masses", "method": {"name": "r²SCAN+rVV10 without spin–orbit coupling or phonons, as the bare bands' conductivity masses, averaged over each edge's carriers at 300 K", "program": "The DFT code and BoltzTraP2 26.3.1", "known_error": "In our tests against HSE06 with spin–orbit coupling, r²SCAN's mean masses were 8% off for the electrons of 12 semiconductors and 13% off for the holes of nine, which were mostly too light."}, "notes": ["A carrier's mass is the harmonic mean over directions.", "The distance to the next band is the least at one k-point, among the states within 0.1 eV of the edge.", "Spin–orbit coupling on its heavy atoms can change the masses markedly.", "Coordinates of k are in the reciprocal axes of the conventional cell."], "caution": "The crystal's structure or ground state is in some doubt; see the notes after the results.", "structure": {"cell": {"a": 8.836, "b": 11.198, "c": 10.265}, "sites": [["Ba", "4c", 0.1584, 0.25, 0.0955], ["Ba", "8d", 0.0454, 0.5517, 0.3137], ["Sn", "4c", 0.2704, 0.25, 0.548], ["As", "4c", 0.0277, 0.25, 0.4066], ["As", "4c", 0.1928, 0.25, 0.7883], ["As", "8d", 0.1271, 0.5361, 0.9664]], "relaxed_in": "r²SCAN+rVV10", "starting_structure": "a calculated one from the Alexandria database"}, "values": {"electron_mass_mₑ": 0.86, "electron_masses_by_direction_mₑ": {"along b": 0.42, "along a": 1.2, "along c": 3.6}, "electron_density_of_states_mass_mₑ": 2.0, "effective_density_of_conduction_states_at_300_K_per_cm3": 7e+19, "conduction_bottom_at": "near k = (0, 0, 0.42)", "distance_to_the_next_conduction_band_eV": 0.0, "hole_mass_mₑ": 0.46, "hole_masses_by_direction_mₑ": {"along b": 0.22, "along a": 0.9, "along c": 1.2}, "hole_density_of_states_mass_mₑ": 0.89, "effective_density_of_valence_states_at_300_K_per_cm3": 2.1e+19, "valence_top_at": "near k = (0.41, 0, 0)", "distance_to_the_next_valence_band_eV": 0.0}, "ground_state": {"method": "r²SCAN+rVV10", "program": "dft", "energy_above_hull_meV_per_atom": 28, "magnetic_order": "none"}, "notes_on_the_results": {"notes": ["The remaining notes are on the crystal's structure and ground state.", "At its size, the gap in r²SCAN+rVV10 is typically 20 to 40% too narrow, by our tests, and can be under half the real one."]}, "run_times": {"this_property": ["r²SCAN+rVV10 single point with band energies, 7 runs (32 atoms, 24 k-points): from 14 s (bands at 16 k-points) to 4.5 min (bands at 241 k-points) on 16 vCPUs, summing to 12 min.", "BoltzTraP2, band interpolation and Boltzmann transport (32 atoms, 11 bands, 584 irreducible k-points): 8 s on 4 vCPUs (AMD EPYC).", "Together these used 3.2 vCPU-hours."]}}